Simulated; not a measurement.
{"formula": "Mn3O4(OH)2", "space_group": "C2/m", "property": "altermagnetism and spin splitting", "method": {"name": "r²SCAN+U (U = 1.7 eV on Mn)", "program": "dft", "known_error": "Its classing of a given order agreed with a second analysis for all 137 antiferromagnets in our tests, so it is as sure as the calculated order and structure."}, "notes": ["These values belong to the calculated collinear order, which may well not be the real one, and another order would have others.", "The remaining notes are on the crystal's structure and ground state.", "In our tests on oxides, the gap in r²SCAN with a U missed measured ones by 0.5 eV on average, and was about as often too wide as too narrow.", "r²SCAN+U can choose the wrong magnetic order, or give one to a crystal that really has none."], "values": {"is_altermagnet": false, "largest_spin_moment_within_a_sphere_μB": 3.3}, "structure": {"cell": {"a": 14.884, "b": 2.879, "c": 4.603, "beta": 90.9}, "sites": [["Mn", "2a", 0, 0, 0], ["Mn", "4i", 0.3565, 0, 0.5261], ["O", "4i", 0.1125, 0, 0.2205], ["O", "4i", 0.2031, 0, 0.7005], ["O", "4i", 0.4564, 0, 0.2226], ["H", "4i", 0.1801, 0, 0.9006]], "relaxed_in": "r²SCAN+U (U = 1.7 eV on Mn)", "starting_structure": "a calculated one from the Materials Project"}, "ground_state": {"method": "r²SCAN+U", "program": "dft", "energy_above_hull_meV_per_atom": 10, "magnetic_order": "antiferromagnetic"}, "notes_on_the_results": {"notes": ["In the calculated order, spins are opposed in all of the Mn1–Mn1 pairs at 2.88 Å and in all of the Mn2–Mn2 pairs at 2.88 Å. An element's sites are numbered as they come in the structure. The real crystal's pattern can be another.", "It isn't an altermagnet, since a translation takes one spin's atoms to the other's, which makes the two spins' bands the same at every k-point. None of the orders that were searched is one."]}}